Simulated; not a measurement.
{"step": "SiH3N(CH3)2* → N(CH3)2* + SiH3*", "covered_by": "(EtCp)*, 3 in the cell, or 1.9 a nm²", "abbreviations": {"EtCp": "ethylcyclopentadienyl, C7H9"}, "face": "NiSi(111)", "about": "Part of a network of reactions for the thermal atomic layer deposition of NiSi on itself. The slab was cut from the crystal at rev-vdW-DF2's lattice (a = 5.156, b = 3.364, c = 5.600 Å), and is 8.2 Å thick, with its lowest 57% of atoms held and Ni and Si outermost. In rev-vdW-DF2 it had the lowest surface energy, by only 1 to 3%, of 39 endings of 9 low-index faces that aren't polar, each in its smallest cell, at chemical potentials midway between those of the film's equilibria with its two neighbouring solids. In rev-vdW-DF2's tests of this slab with Cl, CO and an adatom, a finer k-mesh than the energies' moved an energy of adsorption by up to 0.01 eV (0.8%), a wider cell (where the site was the same) by 0.009 eV (0.7%), and more held layers by 0.03 eV (2.3%), where the percentages are of those energies' mean size.", "method": "Plane-wave PAW DFT in our DFT code. rev-vdW-DF2 made the structures and vibrations, from starts that learned potentials proposed, and r²SCAN+rVV10, optB88-vdW and RPBE are single points on those structures. optB88-vdW is close kin to rev-vdW-DF2, so their agreement shows little. RPBE has no dispersion, so it binds large fragments too weakly, to the slab and to each other. A star marks what is adsorbed. Energies are electronic, with no zero-point energy unless they say so. PET-MAD ran with D3 dispersion. The slab is Ni56Si64, with its lowest 68 atoms held, in a cell of 1.54 nm² by 27.5 Å, with a dipole correction. Its k-mesh is 2×2 shifted for structures and 3×3 shifted for energies, which are extrapolated from a Gaussian smearing of 0.2 eV. Each energy had a search for lower electronic states. rev-vdW-DF2's also tested for a magnet, and the other methods have spin only where it found one. In a bond or a structure the slab's atoms are marked (s) and the layer's (l), and z is from the slab's highest atom under the layer alone. Atoms count as bonded within 1.22 times the sum of their covalent radii plus 0.1 Å, and hollows of different stacking aren't told apart. Wavenumbers are with the slab held still, so by the reduced mass the stretch of a bond to one of its atoms is too low, by up to about half where that atom is much the lighter. The layer is held still too, so the stretch of a heavy atom's bond to one of its light atoms can be several times too low. The layer's copies are spectators, and whatever the equation names is added to them. Every structure has that same count, which stay whole on the slab but are arranged anew, and its energy is taken against the layer alone, as its own search arranged it, which needn't be the lowest way. What is added can squeeze the spectators into the rest of a small cell, which can cost more than on a wide face at this coverage. Only a metal atom that is added, bare or in a complex, may bond to spectators, and not if one of its ligands is their like. Any other bond to one counts as another species, and so as another step. Whether such a layer would form, or last at a process's temperature, isn't tested here. Each reactant and product is at its lowest found, in a cell of its own with the whole layer. But SiH3N(CH3)2* was sought by landing the free molecule, so a lower form may lie behind a barrier. A path may pass through such a form, and the values still count from the given one.", "the_layer_alone_in_rev-vdW-DF2": {"copies_by_their_bonds": {"C to 1 Si (×3)": 3}}, "search": "The learned potential PET-MAD began 18 scans and 40 guesses with the bonds half made, tried tops in 128 further arrangements of the spectators, and refined the lowest. DFT tried 3 of its lowest paths, and a lower one may exist. Moves between sites, of the spectators too, are taken to be faster than the step.", "known_errors": ["Against 15 barriers of small molecules on Ru, Rh, Ir and NiAl, derived from measurements (three are those of functionals that match molecular beams, one of them RPBE), the mean absolute error was 0.41 eV (46% of the mean size) in rev-vdW-DF2, 0.50 (55%) in r²SCAN+rVV10, 0.35 (39%) in optB88-vdW and 0.16 (18%) in RPBE. On average rev-vdW-DF2 put the 7 from the gas 0.56 eV (77%) too low, the 5 splittings on the surface 0.29 eV (31%) too low and the 3 recombinations 0.28 eV (22%) too high. In rev-vdW-DF2, 29 differences between them of over 0.2 eV (0.87 on average) were 58% off, and 86% had the right sign. So rev-vdW-DF2 missed our pass mark (0.2 eV and 25%, with differences under 50% off and 85% right in sign). RPBE met it. Trends between faces are barely tested. No measured case had a halogen, a precursor or a large ligand, or was on Mo or a silicide.", "That check is of clean faces. Among spectators only two values were checked, water's binding among O on Ru and CO's barrier to burning among O on Rh (with 0.44 of a layer, against the measured 0.5), and the mean absolute error was 0.18 eV (20% of the mean size) in rev-vdW-DF2, 0.33 (37%) in r²SCAN+rVV10, 0.18 (21%) in optB88-vdW and 0.27 (30%) in RPBE. These are too few for a pass.", "A lower arrangement may exist. A fragment that is no step's reactant has seldom had such a start.", "Of 161 random states and tops on covered faces, a search twice as long from another seed found one lower by over 0.1 eV for 29 (18%), by 1.12 eV at most, and only a higher one for 25. It found one for 1 of the 2 that had none.", "In 14 random cases with no spin in the narrower cells, VASP's r²SCAN+rVV10 gave the saddles' heights over their two ends within 0.008 eV of this program's on average (1.0% of their mean size), and 0.04 eV at worst."], "outcome": "The top is a saddle that was converged on DFT's forces, with a negative curvature along its mode. DFT relaxations from its two sides gave the structures before and after it. Those could stop at 0.05 eV/Å, so either may be a shelf and no true minimum.", "top_above_the_reactants_eV": {"covered": {"rev-vdW-DF2": 0.27, "r²SCAN+rVV10": 0.29, "optB88-vdW": 0.31, "RPBE": 0.22, "range": "0.09 eV, 33% of their mean size (0.04 eV without RPBE)"}, "clean": {"r²SCAN+rVV10": -0.22, "optB88-vdW": -0.04, "RPBE": -0.11}}, "top_above_the_free_molecule_eV": {"covered": {"rev-vdW-DF2": -0.47, "r²SCAN+rVV10": -0.61, "optB88-vdW": -0.55, "RPBE": 0.82, "range": "1.43 eV, 233% of their mean size (0.14 eV without RPBE)", "signs": "differ, but only by RPBE's"}, "clean": {"rev-vdW-DF2": -1.34, "r²SCAN+rVV10": -1.62, "optB88-vdW": -1.28, "RPBE": -0.19}}, "rise_of_the_top_from_the_clean_face_eV": {"rev-vdW-DF2": 0.87, "r²SCAN+rVV10": 1.01, "optB88-vdW": 0.73, "RPBE": 1.01, "range": "0.28 eV, 31% of their mean size (0.28 eV without RPBE)", "signs": "agree"}, "rates": {"about": "By transition-state theory, at kT/h over the highest in free energy of the top and the two sides, with no tunnelling, diffusion or count of equivalent paths. Where two fragments meet, a constant is per site, and is to be multiplied by both coverages. The adsorbate's atoms vibrate harmonically on a rigid slab, with imaginary modes and those under 50 cm⁻¹ raised to that, which understates the entropy of what is loosely bound. They leave out the layer's own vibrations and the entropy of its arrangements. The products apart have no energy here, so no rise to them is counted.", "°C": [200, 300, 400], "forward": {"rev-vdW-DF2_zero_point_change_to_the_top_eV": -0.03, "rev-vdW-DF2_prefactor_over_the_top_at_300_°C_per_s": "2.2e+12", "log10_rate_constant_per_s": {"rev-vdW-DF2": [9.8, 10.2, 10.6], "r²SCAN+rVV10": [9.6, 10.1, 10.4], "optB88-vdW": [9.3, 9.9, 10.2], "RPBE": [10.3, 10.7, 10.9], "range": [1.0, 0.8, 0.7], "range_without_RPBE": [0.5, 0.3, 0.4]}}, "from_the_gas": {"about": "Of an ideal gas that is trapped at every collision, and then either leaves or takes this step, on 15 sites a nm². It assumes a free way to where the path begins, which may be a ready hole in the layer, so the real chance may be orders of magnitude lower.", "collisions_per_site_and_s_at_10_Pa": [9300.0, 8500.0, 7800.0], "log10_chance_per_collision_if_the_way_in_is_free": {"rev-vdW-DF2": [-1.6, -2.3, -2.7], "r²SCAN+rVV10": [-0.4, -1.1, -1.7], "optB88-vdW": [-0.9, -1.7, -2.2], "RPBE": [-15.3, -13.6, -12.4], "range": [14.9, 12.5, 10.7], "range_without_RPBE": [1.2, 1.2, 1.0]}}}, "in_rev-vdW-DF2": {"apart": {"SiH3N(CH3)2*": "N to 1 Si", "SiH3*": "Si to 1 Si"}, "along_the_path": {"before": {"eV_against_the_top_on_the_structures_mesh": -0.27, "parting_N5–Si10_Å": 1.84, "bonded": "N to 1 Si"}, "top": {"eV_against_the_top_on_the_structures_mesh": 0.0, "parting_N5–Si10_Å": 1.98, "bonded": "N to 1 Si; Si to 1 Ni"}, "after": {"eV_against_the_top_on_the_structures_mesh": -0.88, "parting_N5–Si10_Å": 3.72, "bonded": "N to 1 Si; Si to 2 Ni and 1 Si; H to 1 Ni"}}, "at_the_top": {"bonds_to_the_slab_Å": {"N5–Si(s)": [1.93], "Si10–Ni(s)": [2.8]}, "own_bonds_Å": {"C1–N5": 1.49, "N5–C6": 1.49, "N5–Si10": 1.98, "Si10–H11": 1.5, "Si10–H12": 1.5, "Si10–H13": 1.52}, "bader_charge_e": -0.32, "bader_charges_e": {"C1": 0.26, "N5": -1.45, "C6": 0.27, "Si10": 2.41}, "work_function_eV": {"the_layer_alone": 3.83, "with_it": 3.75}, "wavenumbers_cm-1": "226i 90 94 132 196 214 238 264 304 309 345 418 481 527 664 855 859 901 992 1054 1071 1093 1149 1191 1374 1398 1414 1416 1435 1436 2000 2072 2122 2922 2926 2999 3006 3014 3038", "to_the_nearest_spectators_Å": ["H8–H(l) 1.89", "H12–H(l) 1.98", "H2–H(l) 2.26"], "structure_Å": "C1 0.00 0.00 2.59; H2 0.09 -1.07 2.34; H3 0.90 0.51 2.20; H4 -0.09 0.12 3.68; N5 -1.21 0.57 1.92; C6 -1.49 1.91 2.50; H7 -1.75 1.80 3.56; H8 -0.60 2.54 2.41; H9 -2.32 2.38 1.96; Si10 -2.74 -0.60 2.42; H11 -3.87 0.37 2.48; H12 -3.30 -1.99 2.38; H13 -2.16 -0.63 3.82; Si(s) -0.95 0.54 0.01; Ni(s) -2.29 -1.28 -0.27; H(l) 0.73 3.85 2.09; H(l) -2.26 -3.67 2.29; H(l) 1.90 -2.39 2.06"}}, "notes": ["Some of the clean face's values are from a cell of another width.", "The two faces' tops are bound in unlike ways, so their difference includes a change of path.", "Where a top lies below the reactants or the products, the barrier is only the rise to the higher of those.", "In RPBE the reactant lies above the free molecule at this structure, so barriers and rates from that state mean little there."], "doubts": ["The barrier to getting through the layer from the gas has no estimate here, and may be what limits this step.", "Some of these results are doubtful; see the notes after them."], "notes_on_the_results": {"doubts": ["In rev-vdW-DF2 1 of 5 starts of SiH3N(CH3)2* on the clean face didn't stay as they were. The lowest of those became SiH2N(CH3)2* + H*, 0.48 eV below the given state, which may be short-lived.", "On PET-MAD 13 of 112 starts of SiH3N(CH3)2* on the clean face broke up, so it may split as it lands. Its state is only the lowest that stayed whole."]}, "run_times": ["a search for a fragment's layers with the learned potential PET-MAD (200 atoms): 2,948 s on 16 vCPUs (AMD EPYC).", "anneals by molecular dynamics, and relaxations with a learned potential, and not DFT (168 atoms): 89 s on one shared H100.", "relaxations with a learned potential, and not DFT (168 atoms): 2 s on one shared H100.", "rev-vdW-DF2 relaxation of a slab in our DFT code, 5 runs (168 atoms): 301 to 654 s each on 16 vCPUs (AMD EPYC, Intel Xeon).", "rev-vdW-DF2 single point on a slab in our DFT code, with a search for lower electronic states, 3 runs (168 to 181 atoms): 46 to 877 s each on 16 vCPUs (AMD EPYC).", "a search for a fragment's poses with the learned potential PET-MAD (133 atoms): 1,913 s on 16 vCPUs (Intel Xeon).", "a search for a step's saddles with the learned potential PET-MAD, 2 runs (133 to 181 atoms): 5,099 to 8,733 s each on 16 vCPUs (Intel Xeon).", "a search for a fragment's poses among spectators with the learned potential PET-MAD (181 atoms): 1,801 s on 16 vCPUs (AMD EPYC).", "rev-vdW-DF2 search for a saddle and its ends in our DFT code, with the learned potential PET-MAD choosing the steps (181 atoms): 1,440 s on 16 vCPUs (AMD EPYC).", "r²SCAN+rVV10 single point on a slab in our DFT code, with a search for lower electronic states, 2 runs (168 to 181 atoms): 425 to 475 s each on 16 vCPUs (AMD EPYC).", "optB88-vdW single point on a slab in our DFT code, with a search for lower electronic states, 2 runs (168 to 181 atoms): 131 to 284 s each on 16 vCPUs (AMD EPYC, Intel Xeon).", "RPBE single point on a slab in our DFT code, with a search for lower electronic states, 2 runs (168 to 181 atoms): 120 to 229 s each on 16 vCPUs (AMD EPYC, Intel Xeon).", "rev-vdW-DF2 force constants of an adsorbate by finite differences in our DFT code, 3 runs (181 atoms): 704 to 1,400 s each on 16 vCPUs (AMD EPYC, Intel Xeon)."]}